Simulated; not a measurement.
{"formula": "Sc4InGeN2", "space_group": "P-6m2", "property": "relaxed structure and formation energy", "method": {"name": "r²SCAN", "program": "dft", "known_error": "On compounds other than oxides and halides in our tests, it missed measured formation enthalpies by 0.06 eV per atom and volumes by 1.6% on average. Its competing phases and elements may have used any of our builds. Put on one zero, their energies agreed within 0.13 meV per atom in nine of ten, but about one magnetic run in fifty ended in another state."}, "notes": ["A learned potential took the relaxation's first steps, and DFT finished it. No distortion of lower symmetry was looked for, except any that an order of spins or orbitals brings, so the crystal may be unstable against one.", "The hull is built from a list of measured and predicted phases of these elements, in the same method. Most of those were relaxed by a learned potential and then loosely by DFT, which in a few left the potential's cell as it was.", "In our tests the cohesive energies of 22 transition metals missed by 0.4 eV per atom on average, and a compound carries its elements' errors in proportion.", "The states at the Fermi level are averaged over about 0.1 eV.", "A label such as Sc1 counts that element's sites, in the structure's order.", "Our list of phases has no other structure of this formula, so none was compared."], "structure": {"cell": {"a": 3.254, "c": 14.162}, "sites": [["Sc", "2g", 0, 0, 0.348], ["Sc", "2h", "1/3", "2/3", 0.1773], ["In", "1a", 0, 0, 0], ["Ge", "1d", "1/3", "2/3", 0.5], ["N", "2i", "2/3", "1/3", 0.2615]], "relaxed_in": "r²SCAN", "before_relaxation": {"source": "a calculated one from the Open Quantum Materials Database", "space_group": "P-6m2", "cell": {"a": 3.245, "c": 14.266}, "sites": [["Sc", "2g", 0, 0, 0.3465], ["Sc", "2h", "1/3", "2/3", 0.1766], ["In", "1a", 0, 0, 0], ["Ge", "1d", "1/3", "2/3", 0.5], ["N", "2i", "2/3", "1/3", 0.2603]]}}, "values": {"formation_energy_eV_per_atom": -1.385, "energy_above_hull_meV_per_atom": 81, "cohesive_energy_eV_per_atom": 5.38, "band_gap_eV": 0.0, "states_at_fermi_level_per_eV_per_atom": 0.42, "unenhanced_sommerfeld_coefficient_mJ_per_K2_per_mol_of_atoms": 1.0, "density_g_per_cm3": 5.06, "volume_Å3_per_atom": 16.23, "magnetic_order": "none", "dimensions_of_bonding": 3, "is_polar": false, "nearest_neighbours_Å": {"Sc–N": 2.23, "Sc–Ge": 2.86, "Sc–In": 3.14}, "neighbours": {"Sc1": "3 N at 2.24 Å, 3 Ge at 2.86 Å and 9 Sc (3 at 3.06 and 6 at 3.25 Å)", "Sc2": "3 N at 2.23 Å, 9 Sc (3 at 3.06 and 6 at 3.25 Å) and 3 In at 3.14 Å", "In": "6 Sc at 3.14 Å and 6 In at 3.25 Å [anticuboctahedron]", "Ge": "6 Sc at 2.86 Å", "N": "6 Sc (3 at 2.23 and 3 at 2.24 Å) [NSc₆ octahedron, angles 87 to 94°]"}, "shortest_distances_of_other_pairs_Å": {"Ge–Ge": 3.25}, "lowest_mixture_of_other_formulas": [{"formula": "ScN", "space_group": "Fm-3m", "share_of_atoms": 0.472, "formation_energy_eV_per_atom": -2.18, "structure_is_from": "the Materials Project"}, {"formula": "Sc4Ge3", "space_group": "I-43d", "share_of_atoms": 0.292, "formation_energy_eV_per_atom": -0.928, "structure_is_from": "OQMD"}, {"formula": "ScIn2", "space_group": "Cmmm", "share_of_atoms": 0.167, "formation_energy_eV_per_atom": -0.467, "structure_is_from": "the Materials Project"}, {"formula": "Sc3InN", "space_group": "Pm-3m", "share_of_atoms": 0.069, "formation_energy_eV_per_atom": -1.271, "structure_is_from": "the Materials Project"}], "energy_above_that_mixture_meV_per_atom": 81}, "notes_on_the_results": {"notes": ["Through its 3 N, each Sc shares edges with 3 Sc, and corners with 9 Sc (Sc–N–Sc 93 to 179°). That count leaves out In and Ge.", "The formation energy is relative to hcp Sc (ferromagnetic in r²SCAN, unlike the real metal; the moments lower that metal by about 40 meV per Sc atom), tetragonal In, diamond Ge and N₂ molecules.", "No lower state came from starting with parallel spins."]}, "run_times": {"relaxation_and_ground_state": ["The learned potential PET-MAD, first guess at the structure, which DFT may not use (8 atoms): 12 s on 4 vCPUs (AMD EPYC).", "r²SCAN single point, 5 runs (8 atoms): from 11 s (363 k-points, light settings) to 23 s (900 k-points) on 4 vCPUs (AMD EPYC), summing to 89 s.", "r²SCAN relaxation (8 atoms, 432 k-points, 6 steps): 23 s on 4 vCPUs (AMD EPYC).", "r²SCAN relaxation (8 atoms, 900 k-points, 5 steps): 11 s on 16 vCPUs (AMD EPYC).", "r²SCAN single point with band energies (8 atoms, 432 k-points, bands at 150 k-points): 24 s on 4 vCPUs (AMD EPYC).", "Together these used 13 vCPU-minutes."]}}